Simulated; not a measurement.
{"film": "amorphous In–Zn oxide (In:Zn = 1:5)", "defect": "one N in place of an O", "series": "N atoms in place of O in amorphous In–Zn oxide (In:Zn = 1:5), from site to site", "method": "Plane-wave PAW DFT in our DFT code, at the one k-point (¼, ¼, ¼) and at the film's own fixed lattice. r²SCAN found the structures, with the middle of a smooth cutoff at 330 eV in the searches and then at 540 eV. HSE06, DD-PBE0 and HISS are single points at those structures, at 510 eV. DD-PBE0 has 1/ε∞ = 0.253 of exact exchange, by the film's calculated ε∞, and HISS is a double range-separated hybrid. An even number of electrons was relaxed without spin, and then tested for a lower magnetic state in r²SCAN, but not in the hybrids. \"HSE06, relaxed\" is no single point, but has each structure converged again in HSE06. At each charge DFT relaxed starting structures about the site. Where a first round of those gave a form of the wanted sort, with an even number of electrons, a learned potential proposed more. The lowest form of that sort was taken, which needn't be the lowest in the cell. Where hops were searched, it then settled, step by step, into any lower minimum that it reaches with its charge kept, either over less than 0.2 eV or, if that minimum is no hop away, by a way no higher than its lowest hop. The film wasn't annealed about it. At −1 it's the ion N³⁻ at the chosen O's site, or within 2.5 Å of it. At 0 that N has one hole, and at +1 it's bonded to a neighbouring O, wherever the two then lie. A lone N with two holes, or one that is bonded to several O, wasn't searched. A single hole counts as trapped if two atoms have at least 0.45 of its spin in r²SCAN, by Hirshfeld's moments. r²SCAN tends to spread a hole, and to distort the film too little about it. It may find none where a hybrid would, and the hybrids' single points may bind one too weakly. That, or a missed form, would make the correlation energy U too low. A formation energy has the Fermi level at the same method's conduction edge, counts N from ½N₂ and O from ½O₂ at rest, and has Kumagai and Oba's correction for a charge's images. A level (q/q′) is the Fermi level at which those charges' lowest forms tie. Unless they say otherwise, levels are counted from the same method's conduction edge in the perfect cell, with its atoms at rest, so a positive one is in the band. The valence edge is that cell's highest filled level, and a level under it means that the holes would rather be in the band. Two charges' forms may lie at different places, and what is calculated from both then includes the energy of that move. The edges are from a 2×2×2 mesh through Γ. Electrons that spread over more than a quarter of the atoms are the band's, and give no value. Atoms' charges and spins, lengths and harmonic wavenumbers are r²SCAN's, the last with all but the defect's own atoms held. A free energy adds the ideal gases, those atoms' modes and an O₂'s spin states, less the chosen O's three modes for each O of the film that those atoms include or replace, and no other change in the film's vibrations or edges. To see whether the glass itself had relaxed, each of r²SCAN's forms was undone and relaxed, which can miss a gain. A form one hop away wasn't, and may include one. It's the end of a hop that was recorded, and others may end lower. In, Ga and Zn count as bonded to O, F or N within 2.65, 2.35 and 2.5 Å, and to Cl within 0.35 more. Two anions are bonded within 2.1 Å, or 2.3 with Cl. A metal's count of O leaves out an added O₂. Its bond to O is broken or made if it passes that length by 0.15 Å on both sides. Coordinates are in Å from the middle of the defect's anions, or from the O that has most of a lone hole, as are a form's distances to the chosen site and to other forms. The film's change leaves out any atom that is added or taken out, with its bonds.", "film's_making": "The film is modelled by 6 cubic, periodic and stoichiometric cells of 150 atoms, with no surface and no hydrogen of their own. A learned potential cooled each from a melt, at 30 K/ps from 1,900 to 700 K, at no pressure. Most compositions were cooled more slowly, but those like this one then tend to crystallise. 2 more of this film's cells were dropped for beginning to crystallise. r²SCAN relaxed the cells to zero pressure, though a cube keeps a shear stress of about 1 GPa, and aged them: it put a vacancy (neutral, and +2) or a proton at each O, or a hydride beside each metal atom, relaxed, undid that and relaxed again, and kept any form that was over 0.04 eV lower with no O–O or metal–metal bond. A wider search can still find lower ones. A sputtered or ALD film isn't made so, and its structure may differ.", "known_errors": "At 30 sites of ten such defects in three compositions, r²SCAN's search was repeated with up to twice the starts and other random shakes. Of their 55 forms, 51 kept their energy within 0.05 eV. The other four differed by 0.3 to 0.5 eV (20 to 35% of r²SCAN's mean gap), two each way, so a search can miss a lower form. In cells four times as large, relaxed again in r²SCAN at the lower cutoff and with no new search, 55 formation energies moved by 0.13 eV, and 39 levels by 0.12 (root mean squares; both about 9% of that gap). Those of charged added O, of two holes and of two trapped electrons moved by up to 0.5. At the same structures, 16 r²SCAN levels differed in VASP by 0.04 eV, and 47 formation energies by 0.08 (root mean squares; 3 and 6% of that gap). From each method's conduction edge, 27 two-electron levels of added O, and of N, F or Cl in an O's place, lay on average 0.60 eV higher in r²SCAN than in the RPA with G₀W₀'s edge, and 0.42 higher in HSE06 (20 and 14% of G₀W₀'s gap). DD-PBE0's and HISS's differed from the RPA's by 2 and 4% of it (root mean squares).", "lab_check": "No energy or level of this defect in an amorphous film was compared with a measurement, so those and their trends with composition are unchecked. In crystals, the enthalpies of making Zn₃N₂, GaN and InN from their metals' oxides and N₂, with O₂ given off, were compared with measured ones, at 298 K and with r²SCAN's harmonic modes. HSE06's were 8% too low (0.39 eV for each N; a root mean square), which misses our bar of 0.2 eV, DD-PBE0's 8%, r²SCAN's 6% and HISS's 3%. HSE06's changes between metals were off by 22% of the measured changes, within our bar of 50%. In crystalline ZnO, the (0/−1) level's depth under the conduction edge was compared with a measured optical threshold. HSE06's was 45% too shallow (0.95 eV), which misses our bar of 0.3 eV, r²SCAN's 72%, DD-PBE0's 30% and HISS's 27%, though a threshold can overstate a level's depth. There HSE06 puts most of the neutral form's hole on N, as is observed. The level's change between oxides is unchecked. HSE06's gap of amorphous InGaZnO₄ is 21% under measured ones, and DD-PBE0's and HISS's are 8 to 9% over.", "cell": {"atoms": "In12 Zn60 O78", "side_Å": 12.18, "film's_density_g/cm³": 5.92}, "site": "cell 5, site 98 (Zn4), an O that was chosen at random, apart from its cell's others", "that_O_in_the_perfect_film": {"its_metals_(and_how_many_O_each_has)": "Zn at 1.94 Å (4 O), Zn at 1.96 Å (4 O), Zn at 1.96 Å (4 O), Zn at 2.03 Å (5 O)", "Bader_charge_e": -1.28, "electron's_potential_energy_over_the_mean_at_O_eV": -0.13, "atoms_within_3.5_Å_of_it_xyz": "O 0.00 0.00 0.00; Zn -0.67 1.47 1.06; Zn 1.95 -0.12 0.09; Zn -0.49 0.96 -1.64; Zn -0.49 -1.95 0.32; O 1.78 -2.14 0.21; O -0.91 2.67 -0.62; O 2.33 -0.38 -1.97; O -2.02 0.04 -2.35; O -0.39 -2.47 -1.85; Zn -3.05 -0.73 -0.82; O 0.65 2.18 2.34; O -2.50 -2.21 0.35; O -2.41 1.33 1.93; O -0.30 -2.63 2.23"}, "cell's_gap_eV": {"r²SCAN": 1.04, "HSE06": 2.18, "DD-PBE0": 2.9, "HISS": 3.08, "HSE06, relaxed": 2.22}, "calculated_static_permittivity_in_the_correction": 12.1, "charges": [{"charge": "+1", "starting_structures": "33, of which 1 shared their charge with a band, or had no bond to hold it", "it_is": "N bonded to an O", "bonds": ["O–N at 1.515 Å"], "its_anions": [{"atom": "O", "its_metals_(and_how_many_O_each_has)": "Zn at 1.93 Å (4 O), In at 2.24 Å (6 O)", "Bader_charge_e": -0.86}, {"atom": "N", "its_metals_(and_how_many_O_each_has)": "Zn at 1.94 Å (3 O), Zn at 1.95 Å (3 O), Zn at 1.96 Å (3 O)", "Bader_charge_e": -0.87}], "from_the_chosen_site_Å": 1.0, "film's_change": {"furthest_move": "Zn by 1.26 Å", "move_over_0.5_Å": "3 Zn and 2 O", "bonds_broken": "5 Zn–O", "bonds_made": "4 Zn–O"}, "atoms_within_3.5_Å_xyz": "O 0.21 -0.72 0.10; N -0.21 0.72 -0.10; Zn 1.53 1.57 -0.44; Zn -1.43 -1.66 0.53; Zn -1.13 1.42 -1.67; Zn -1.25 1.82 1.12; In 0.81 -1.59 -1.87; O 1.78 0.39 -2.11; O -1.26 -1.89 -1.93; O -0.94 -2.12 2.38; Zn 1.15 -2.21 2.26; O 1.12 -0.53 3.18; O 2.87 1.69 0.95", "its_own_atoms'_wavenumbers_cm⁻¹": [787, 588, 507, 456, 369, 301], "highest_filled_Kohn–Sham_level,_where_it's_over_the_valence_edge_and_lies_at_the_defect,_from_the_conduction_edge_eV": {"r²SCAN": -0.64, "HSE06": -1.64, "DD-PBE0": -2.36, "HISS": -2.49, "HSE06, relaxed": -1.53}, "formation_energy_eV": {"r²SCAN": 5.46, "HSE06": 5.71, "DD-PBE0": 6.04, "HISS": 6.35, "HSE06, relaxed": 5.71}, "of_which_the_images'_correction_in_r²SCAN_eV": 0.08, "to_add_for_a_free_energy_eV": {"against": "1 bar of N₂ and 0.2 bar of O₂"}}, {"charge": "0", "starting_structures": "8, of which 1 shared their charge with a band, or had no bond to hold it", "its_anions": [{"atom": "N", "its_metals_(and_how_many_O_each_has)": "Zn at 1.93 Å (3 O), Zn at 1.94 Å (3 O), Zn at 1.95 Å (3 O), Zn at 1.97 Å (4 O)", "Bader_charge_e": -1.29, "spin": 0.45}], "atoms_with_at_least_0.1_of_the_hole's_spin": [{"atom": "N", "its_metals_(and_how_many_O_each_has)": "Zn at 1.93 Å (3 O), Zn at 1.94 Å (3 O), Zn at 1.95 Å (3 O), Zn at 1.97 Å (4 O)", "Bader_charge_e": -1.29, "spin": 0.45, "is_the_defect's_own_atom": true}, {"atom": "O", "its_metals_(and_how_many_O_each_has)": "Zn at 2.02 Å (3 O), Zn at 2.04 Å (5 O), Zn at 2.05 Å (4 O), In at 2.22 Å (6 O), Zn at 2.40 Å (4 O)", "Bader_charge_e": -1.25, "spin": 0.14, "from_the_first_Å": 2.7, "is_the_defect's_own_atom": false}], "from_the_chosen_site_Å": 0.04, "film's_change": {"furthest_move": "Zn by 0.14 Å"}, "atoms_within_3.5_Å_xyz": "N 0.00 0.00 0.00; Zn -0.60 1.46 1.12; Zn -0.44 0.94 -1.64; Zn 1.95 0.01 0.07; Zn -0.59 -1.83 0.41; O 1.80 -2.00 0.23; O -0.89 2.65 -0.59; O 2.36 -0.32 -1.99; O -2.03 0.10 -2.35; O -0.41 -2.45 -1.87; Zn -3.05 -0.70 -0.81; O 0.67 2.25 2.40; O -2.37 1.37 1.95; O -2.56 -2.20 0.37; O -0.32 -2.59 2.26", "formation_energy_eV": {"r²SCAN": 4.62, "HSE06": 4.93, "DD-PBE0": 4.95, "HISS": 5.15, "HSE06, relaxed": 4.91}}, {"charge": "−1", "starting_structures": "23", "it_is": "a nitride ion", "its_anions": [{"atom": "N", "its_metals_(and_how_many_O_each_has)": "Zn at 1.89 Å (3 O), Zn at 1.90 Å (3 O), Zn at 1.91 Å (3 O), Zn at 1.92 Å (3 O)", "Bader_charge_e": -1.5}], "from_the_chosen_site_Å": 0.03, "film's_change": {"furthest_move": "Zn by 0.22 Å"}, "atoms_within_3.5_Å_xyz": "N 0.00 0.00 0.00; Zn -0.64 1.42 1.07; Zn -0.45 0.92 -1.61; Zn 1.91 -0.08 0.11; Zn -0.56 -1.78 0.46; O 1.90 -2.16 0.21; O -0.88 2.78 -0.67; O 2.40 -0.37 -1.99; O -2.02 0.09 -2.41; Zn -2.99 -0.69 -0.85; O -0.37 -2.49 -1.98; O 0.66 2.24 2.35; O -2.54 -2.20 0.35; O -2.41 1.40 1.94; O -0.30 -2.63 2.25", "its_own_atoms'_wavenumbers_cm⁻¹": [686, 562, 532], "highest_filled_Kohn–Sham_level,_where_it's_over_the_valence_edge_and_lies_at_the_defect,_from_the_conduction_edge_eV": {"r²SCAN": -0.3, "HSE06": -1.26, "DD-PBE0": -1.97, "HISS": -2.02, "HSE06, relaxed": -1.32}, "formation_energy_eV": {"r²SCAN": 4.28, "HSE06": 4.11, "DD-PBE0": 3.8, "HISS": 3.87, "HSE06, relaxed": 4.07}, "of_which_the_images'_correction_in_r²SCAN_eV": 0.13, "to_add_for_a_free_energy_eV": {"against": "1 bar of N₂ and 0.2 bar of O₂", "100 °C": -0.04}}], "between_the_charges'_forms_in_r²SCAN_Å": {"+1 and 0": 1.0, "+1 and −1": 1.0, "0 and −1": 0.0}, "levels_from_the_conduction_edge_eV": {"(+1/−1)": {"r²SCAN": -0.59, "HSE06": -0.8, "DD-PBE0": -1.12, "HISS": -1.24, "HSE06, relaxed": -0.82}, "(+1/0)": {"r²SCAN": -0.84, "HSE06": -0.78, "DD-PBE0": -1.09, "HISS": -1.21, "HSE06, relaxed": -0.8}, "(0/−1)": {"r²SCAN": -0.34, "HSE06": -0.82, "DD-PBE0": -1.15, "HISS": -1.28, "HSE06, relaxed": -0.84}}, "those_levels_over_the_valence_edge_eV": {"(+1/−1)": {"r²SCAN": 0.46, "HSE06": 1.38, "DD-PBE0": 1.78, "HISS": 1.84, "HSE06, relaxed": 1.4}, "(+1/0)": {"r²SCAN": 0.2, "HSE06": 1.4, "DD-PBE0": 1.81, "HISS": 1.87, "HSE06, relaxed": 1.42}, "(0/−1)": {"r²SCAN": 0.71, "HSE06": 1.36, "DD-PBE0": 1.75, "HISS": 1.8, "HSE06, relaxed": 1.38}}, "correlation_energy_U,_the_second_electron's_level_less_the_first's_eV": {"r²SCAN": 0.5, "HSE06": -0.04, "DD-PBE0": -0.06, "HISS": -0.07, "HSE06, relaxed": -0.04}, "stablest_of_these_charges_at_the_conduction_edge,_before_any_hop": {"r²SCAN": "−1", "HSE06": "−1", "DD-PBE0": "−1", "HISS": "−1", "HSE06, relaxed": "−1"}, "those_methods_agree_on_it": true, "formation_energy_of_this_site's_bare_vacancy,_before_any_settling_elsewhere,_by_charge_eV": {"+2": {"r²SCAN": 3.54, "HSE06": 3.88, "DD-PBE0": 4.53, "HISS": 5.0, "HSE06, relaxed": 3.92}, "0": {"r²SCAN": 3.72, "HSE06": 3.56, "DD-PBE0": 3.57, "HISS": 4.04, "HSE06, relaxed": 3.55}}, "energy_of_filling_it_from_½N₂,_with_electrons_at_the_conduction_edge_eV": {"from charge 0 to −1": {"r²SCAN": 0.57, "HSE06": 0.55, "DD-PBE0": 0.23, "HISS": -0.17, "HSE06, relaxed": 0.52}, "from charge +2 to −1": {"r²SCAN": 0.74, "HSE06": 0.23, "DD-PBE0": -0.73, "HISS": -1.14, "HSE06, relaxed": 0.15}}, "note_on_the_runs": "A run of rough relaxations has up to four, with the time of all and the steps of the longest.", "run_times": ["rough r²SCAN relaxations of a search, in our DFT code, 33 runs (150 atoms): 60 to 1,539 s each on 4 vCPUs (AMD EPYC, Intel Xeon).", "relaxations with a learned potential, and not DFT, 2 runs (150 atoms): 5 s each on one shared H100.", "r²SCAN relaxation and single point, in our DFT code, 4 runs (150 atoms): 143 to 553 s each on 8 vCPUs (AMD EPYC, Intel Xeon).", "single points in HSE06, DD-PBE0, HISS, with the search for lower states, in our DFT code, 3 runs (150 atoms): 36 to 101 s each on one H100.", "HSE06 relaxation and single point, in our DFT code, 3 runs (150 atoms): 21 to 45 s each on one H100.", "r²SCAN force constants by finite differences, in our DFT code, 3 runs (150 atoms): 130 to 308 s each on 8 vCPUs (AMD EPYC).", "the molecule N₂ in each method, with its modes, in our DFT code (2 atoms): 181 s on 8 vCPUs (AMD EPYC).", "the molecule O₂ in each method, in our DFT code (2 atoms): 44 s on one H200.", "rough r²SCAN relaxations of a search, in our DFT code (150 atoms): 45 s on 8 vCPUs (AMD EPYC).", "single points in HSE06, DD-PBE0, HISS, with the search for lower states, in our DFT code (150 atoms): 31 s on one H200.", "HSE06 relaxation and single point, in our DFT code (150 atoms): 16 s on one H200.", "single points in r²SCAN, HSE06, DD-PBE0, HISS, with the search for lower states, in our DFT code (150 atoms): 86 s on one H200.", "single points in HSE06, with the search for lower states, in our DFT code (150 atoms): 28 s on one H200."]}